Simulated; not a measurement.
{"formula": "La3RuPt", "space_group": "Pnma", "property": "Mössbauer parameters", "of": {"nucleus": "99Ru"}, "method": {"name": "r²SCAN", "program": "dft", "known_error": "In our tests its isomer shifts missed 11 measured ones by 0.06 mm/s on average, of a range of 1.9."}, "notes": ["The parameters are for atoms at rest. Velocities are for the γ ray of 89.4 keV. The coupling is eQVzz, for the excited level's tabulated quadrupole moment Q of +231 mb (Stone, IAEA, INDC(NDS)-0833, 2021).", "The isomer shift is against Ru metal, from the density at the nucleus by a straight line that is fitted to the measured shifts of 11 sites. Four of those are complex ions, which we calculated in salts of our own choice. We haven't compared this nucleus's calculated couplings with measured ones.", "Spin–orbit coupling is left out, which can move the gradients at and beside Pt. In our tests it moved some heavy elements' by next to nothing, and Bi's in Bi₂Se₃ by over half.", "Where the asymmetry is near 1, the signs and Vzz's axis say little."], "caution": "The crystal's structure or ground state is in some doubt; see the notes after the results.", "structure": {"cell": {"a": 7.701, "b": 4.873, "c": 14.341}, "sites": [["La", "4c", 0.0463, 0.25, 0.1511], ["La", "4c", 0.1873, 0.25, 0.517], ["La", "4c", 0.302, 0.25, 0.8099], ["Ru", "4c", 0.094, 0.25, 0.9405], ["Pt", "4c", 0.4391, 0.25, 0.1448]], "relaxed_in": "r²SCAN", "starting_structure": "a guess, made by putting other elements into another crystal's structure, and relaxing or resizing it with learned potentials"}, "values": {"sites": {"Ru": {"isomer_shift_mm_per_s": 0.02, "quadrupole_coupling_mm_per_s": -0.69, "Vzz_1e21_V_per_m2": -8.97, "asymmetry": 0.94, "Vzz_axis": "along b"}}}, "ground_state": {"method": "r²SCAN", "program": "dft", "energy_above_hull_meV_per_atom": 11, "magnetic_order": "none"}, "notes_on_the_results": {"notes": ["By Löwdin's projections, Ru's d orbitals hold 7.49 electrons, and dxy + dx²−y² − (dxz + dyz)/2 − dz² is −0.03, with z along the axis of Vzz. These counts move charge from anions to cations, so they compare only between sites with like neighbours, and to about 0.03 electron. A positive imbalance makes Vzz more positive, but uneven p orbitals, which aren't counted, often outweigh it.", "The remaining notes are on the crystal's structure and ground state.", "Learned potentials relaxed some other structures of this formula and put them higher, and DFT didn't calculate them, so one may still be lower."]}, "run_times": {"this_property": ["r²SCAN single point with electric field gradients, 2 runs (20 atoms): 27 s (160 k-points) and 55 s (360 k-points) on 16 vCPUs (Intel Xeon).", "r²SCAN single point (20 atoms, 160 k-points): 57 s on 16 vCPUs (Intel Xeon).", "Together these used 37 vCPU-minutes."]}}